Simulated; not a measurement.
{"formula": "La3MnNi8", "space_group": "R3m", "property": "magnetic ground state among collinear orders", "method": {"name": "r²SCAN", "program": "dft", "known_error": "On metals of V to Ni other than oxides and halides in our tests, it told rightly whether a magnet has a net moment or is an antiferromagnet in 82 of 96, made strong magnets' net moments 14% too large on average, and gave moments to 13 of 22 that have no magnetic order. Its competing phases and elements may have used any of our builds. Put on one zero, their energies agreed within 0.13 meV per atom in nine of ten, but about one magnetic run in fifty ended in another state."}, "notes": ["The moments are spins alone, and a site's is that within a sphere whose radius is about 0.4 of its atom's shortest bond.", "A label such as La1 counts that element's sites, in the structure's order.", "Moments that are too large can reverse the polarisation's sign, as they do in iron.", "In our tests r²SCAN made most magnetic metals' net moments too large, a few by over half. A weak moment can be several times too large, and even a large one may not be real."], "caution": "Some of these results are doubtful; see the notes after them.", "values": {"magnetic_order": "ferromagnetic", "kind_of_order_is_decided_in_this_method": true, "net_moment_μB_per_formula_unit": 5.15, "magnetisation_T": 0.33, "site_moments_μB": {"La1": -0.04, "La2": -0.05, "La3": -0.05, "Mn": 4.19, "Ni1": 0.33, "Ni2": 0.07, "Ni3": 0.22, "Ni4": 0.13}, "spin_polarisation_at_fermi_level_percent": -17, "list_of_orders": [{"order": "parallel spins", "energy_meV_per_magnetic_atom": 0}, {"order": "spins opposed in none of the Mn–Mn pairs at 5.04 Å and all at 8.83 Å", "energy_meV_per_magnetic_atom": 9.1}, {"order": "spins opposed in 1/3 of the Mn–Mn pairs at 5.04 Å and 1/6 at 8.83 Å", "energy_meV_per_magnetic_atom": 28}, {"order": "spins opposed in 2/3 of the Mn–Mn pairs at 5.04 Å and 2/3 at 8.83 Å", "energy_meV_per_magnetic_atom": 47}]}, "structure": {"cell": {"a": 5.043, "c": 25.009}, "sites": [["La", "3a", 0, 0, 0], ["La", "3a", 0, 0, 0.1275], ["La", "3a", 0, 0, 0.5121], ["Mn", "3a", 0, 0, 0.6337], ["Ni", "3a", 0, 0, 0.3161], ["Ni", "3a", 0, 0, 0.8173], ["Ni", "9b", 0.1672, 0.8328, 0.9036], ["Ni", "9b", 0.1693, 0.8307, 0.3971]], "relaxed_in": "r²SCAN", "starting_structure": "a calculated one from the Alexandria database"}, "ground_state": {"method": "r²SCAN", "program": "dft", "energy_above_hull_meV_per_atom": 46}, "notes_on_the_results": {"notes": ["By their coarse meshes of k-points, the list's energies can be several meV off.", "The polarisation is averaged over about 0.1 eV, and is negative since it favours the minority spin.", "This is the lowest state found from six collinear starts. The list's distances and energies, per Mn, are from rougher runs with fewer k-points, on the structure relaxed from parallel spins. With the full k-points, and relaxed only where that promised a gain, the best other state lies 8.6 meV per Mn higher. The list leaves out further states, from +50 up."]}}